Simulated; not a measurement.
{"formula": "Ca2Ir2Si2B", "space_group": "C2/m", "property": "optical response and colour of a metal", "method": {"name": "r²SCAN", "program": "dft", "known_error": "In our tests on 21 metals, its reflectance near 633 nm missed the measured one by 4 percentage points in the median, but by 19 to 28 in copper, TiN and AuAl₂, and in an earlier test by 38 in VN."}, "notes": ["The spectrum is that of independent particles, without local fields or spin–orbit coupling. The free electrons' damping isn't calculated, but taken as 0.1 eV. The transitions between bands are smeared by 0.1 eV, and their lifetimes, which would smooth peaks and dips, are left out.", "A reflectance is a flat surface's at normal incidence, and the colour is that of its mirror reflection in daylight. They and ε are means over polarisations. The film is free-standing and has that mean ε, and the sunlight is AM1.5G. The sphere is far smaller than the wavelength, and a value for a range is a mean over photon energy. The dip is the lowest clear local minimum from 390 to 750 nm, and its place is only rough.", "The lowest plasmon is taken as the first energy at which ε₁ rises through zero with an ε₂ under 2, or under 5 if that zero is sharp. The strongest peak of energy loss can lie far higher. Over 8 eV ε₁ often grazes zero, so the plasmon can be many eV wide, and another zero could have counted. Its energy hasn't been tested against measurement."], "structure": {"cell": {"a": 10.811, "b": 4.167, "c": 7.121, "beta": 129.41}, "sites": [["Ca", "4i", 0.4308, 0, 0.1657], ["Ir", "4i", 0.2092, 0, 0.3181], ["Si", "4i", 0.1512, 0, 0.5915], ["B", "2a", 0, 0, 0]], "relaxed_in": "r²SCAN", "starting_structure": "a calculated one from the Alexandria database"}, "values": {"unscreened_plasma_energy_of_free_electrons_eV": 3.25, "least_unscreened_plasma_energy_over_polarisations_eV": 2.0, "polarisation_of_plasmon_and_onset": "in the direction in which the crystal conducts best", "lowest_plasmon_eV": 17.12, "interband_onset_eV": null, "reflectance_percent": {"450 nm": 38, "550 nm": 39, "633 nm": 38, "650 nm": 39}, "permittivity_at_633_nm": {"ε1": 4.1, "ε2": 11}, "dip_in_reflectance": {"wavelength_nm": 480, "reflectance_percent": 37}, "interband_ε2": {"0.5 eV": 21, "0.75 eV": 23, "1 eV": 22, "1.25 eV": 16, "1.5 eV": 15, "2 eV": 11, "3 eV": 12, "5 eV": 8.1}, "colour_CIELAB": {"L*": 68, "a*": 0, "b*": 1, "C*": 1}, "sunlight_absorbed_by_an_opaque_piece_percent": 54, "daylight_through_a_10_nm_film_percent": 37, "width_of_hyperbolic_range_eV": 0.0, "absorption_of_a_small_sphere_in_water_um2_per_um3": {"400 to 700 nm": 15, "700 to 1350 nm": 7.4}, "mean_interband_ε2_from_800_to_2500_nm": 19}, "ground_state": {"method": "r²SCAN", "program": "dft", "energy_above_hull_meV_per_atom": 0, "magnetic_order": "none"}, "notes_on_the_results": {"notes": ["The free electrons' plasma energy is 3.25 eV (3.8 along b, 3.6 nearly perpendicular to the bc plane and 2.0 at 4° from c). The plasmon is given for light polarised in the direction in which the crystal conducts best. That polarisation's ε₁ first rises through zero at 0.66 eV, but with an ε₂ of 23 that is too damped to count as a plasmon. The lowest zero that is sharp, or has little loss, is the plasmon at 17.12 eV.", "Up to 8 eV, the mean ε₂ of the transitions between bands has a local peak of 26 at 0.8 eV. For light polarised in the direction in which the crystal conducts best, the ε₂ of the transitions between bands is already over 1 at 0.3 eV, the lowest energy that is looked at, so no onset is given. A clear window, in which it stays under 1 just above the plasmon, is looked for only where the plasmon lies under 5 eV.", "At 633 nm, by axis, ε is 2.2 + 10i along b, 4.6 + 10i at 20° from a and 5.5 + 11i at 19° from c. Depending on the polarisation, the reflectance runs from 32 to 42%, a contrast of 10 points.", "The absorption of a small sphere of it in water has no strong, clear peak between 0.5 and 5 eV, but rises to 49 μm² per μm³ by 5 eV. The sphere's plasmon needs ε₁ near −3.5 and a small ε₂.", "From 4.93 eV to 6.24 eV, ε₁ is negative for one polarisation and positive for another, and that is the widest of several such stretches. But to count as hyperbolic it has to be larger in size than ε₂ in both, and no such range is 0.05 eV wide. Within that stretch it comes nearest at 5.36 eV, where ε is −1.5 + 7.4i at 63° from c and 1.4 + 6.3i along b."]}, "run_times": {"this_property": ["r²SCAN single point with independent-particle optics (7 atoms, 480 k-points, 57 empty bands): 19 min on 4 vCPUs (AMD EPYC)."]}}